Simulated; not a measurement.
{"formula": "TiMnCoGe", "space_group": "F-43m", "property": "spin–orbit splittings at the band edges", "method": {"name": "r²SCAN with spin–orbit coupling", "program": "dft", "known_error": "In our tests on 11 semiconductors with no atom heavier than tellurium, r²SCAN's split-off energies were typically 5% under the measured ones (in Carrier and Wei, arXiv:cond-mat/0403409), while its gaps are usually too narrow, and its spin splittings have had only one test against measurement (Sakano et al., arXiv:1205.3005)."}, "notes": ["The bands, and so the gap, were made self-consistent with spin–orbit coupling, with no atom moved.", "The remaining notes are on the crystal's structure and ground state.", "r²SCAN puts the magnetic metals Cr, Fe and Co too low in energy beside many of their compounds, so one that has been made can seem unstable, most of all where that element is among its competing phases.", "In an intermetallic compound, boride, carbide or silicide of a transition metal, the gap in r²SCAN can be too wide as well as too narrow."], "values": {"r²SCAN_gap_without_the_coupling_eV": 0.34, "r²SCAN_gap_with_the_coupling_eV": 0.33, "valence_top_at": "Γ", "conduction_bottom_at": "X", "valence_split_off_energy_eV": 0.023, "valence_spin_splitting_meV": 0, "valence_spin_splitting_coefficient_α_eV_Å": "under 0.05", "conduction_spin_splitting_meV": 0, "conduction_spin_splitting_coefficient_α_eV_Å": "under 0.05"}, "structure": {"cell": {"a": 5.768}, "sites": [["Ti", "4a", 0, 0, 0], ["Mn", "4c", 0.25, 0.25, 0.25], ["Co", "4d", 0.75, 0.75, 0.75], ["Ge", "4b", 0.5, 0.5, 0.5]], "relaxed_in": "r²SCAN", "starting_structure": "a calculated one from the Open Quantum Materials Database"}, "ground_state": {"method": "r²SCAN", "program": "dft", "energy_above_hull_meV_per_atom": 172, "magnetic_order": "none"}, "notes_on_the_results": {"notes": ["Without the coupling, the valence edge at Γ is a threefold level. With it, the edge there is twofold, counting spins, and a fourfold level lies 23 meV lower, which is the split-off energy. The coupling has the reverse of its sign in p orbitals, so papers often give this energy a minus sign.", "Without the coupling, the conduction edge isn't a threefold level that lies clear of the other bands, so it gets no split-off energy.", "Spins at the valence edge: the band's two branches lie within 1 meV of each other. Near Γ they have no splitting that is linear in k, or one with a coefficient under 0.05 eV Å.", "Spins at the conduction edge: the band's two branches lie within 1 meV of each other. Near X they have no splitting that is linear in k, or one with a coefficient under 0.05 eV Å. The fit gives about 0.037, which is too small to be resolved here."]}, "run_times": {"this_property": ["r²SCAN+SOC single point with band energies (4 atoms, 7×7×7 k-mesh, with a search for the band edges over many further k-points): 15 s on 4 vCPUs (AMD EPYC)."]}}